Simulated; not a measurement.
{"material": "amorphous Sn₀.₈Zr₀.₂O₂ on 4H-SiC", "family": "amorphous insulators on GaN and silicon carbide", "design": {"channel": "4H-SiC", "host": "Sn", "guest": "Zr", "share": 0.2, "nitrogen": 0}, "what": "one periodic stack of amorphous Sn₀.₈Zr₀.₂O₂ and 4H-SiC(0001), with two interfaces", "formula": "Sn28Zr7C120H24O82Si120", "method": "Quenched from the melt with the learned potential PET-MAD, and partly relaxed in r²SCAN with the channel's inner planes held. The barriers use this stack's line-up, HSE06 edges for the channel, and dielectric-dependent PBE0 edges for the vibrating glass. The channel is two mirrored halves, whose backs are capped with hydrogen and face each other across a gap.", "check_against_measurements": {"summary": "Barriers for holes were compared with 18 photoemission values from three groups, mostly of simple oxides on GaN. A change of insulator within one group's values was 0.63 eV off, against 1.03 eV for predicting no change, but among the metal oxides alone it was hardly better than predicting no change. Barriers for electrons failed the same check (1.6 eV off, no better than no change), and oxynitrides, the interface's own dipole and the other properties are unchecked.", "properties": {"barrier for holes": {"bar": "missed, with an error in a change of 0.63 eV, where 0.5 was allowed and predicting no change gives 1.03", "least_change_taken_as_resolved": "0.65 eV"}}, "failed": {"barrier for electrons": "an error in a change of 1.63 eV, against a bar of 0.50 and 1.60 for predicting no change"}}, "known_limit": "Against 12 measured cases on GaN and SiC, ten of this method's conduction edges were within about 0.8 eV, as often high as low. MgO's was about 3 eV too low, and that of an oxide of Al and Ti 1.5 eV too high. So a change in the barrier for electrons between insulators was no better than predicting none.", "caveats": ["By our own rule, a cell is partly crystallised if its cations' strongest Bragg peak is over half a perfect crystal's. Glassy ones have 0.15 to 0.4 of it, and some lie between.", "The hybrid's gaps of these glasses can miss those of real films by about 2 eV either way. Silica's is 9.9 eV against a measured 8.9 (Afanas'ev and Stesmans, 2000), and MgO's barriers on GaN are 2.3 eV for holes and 0.1 for electrons, against a measured 1.2 and 2.8 (Supardan and colleagues, 2019)."], "quench_ps": 13.8, "partly_crystallised": false, "strongest_bragg_peak_of_the_cations": 0.373, "barriers_ev": {"electrons": -2.001, "holes": 2.352}, "r2scan_gap_at_one_k_point_ev": 0.801, "largest_force_left_ev_angstrom": 0.04, "structure_from_learned_potential": {"lattice_angstrom": [[9.228, 5.328, 0.0], [-9.228, 5.328, 0.0], [0.0, 0.0, 45.62]], "sites_fractional": [["Si", 0.0038, 0.5044, 0.6], ["Si", 0.1701, 0.8379, 0.6007], ["Si", 0.003, 0.0037, 0.6022], ["Si", 0.1687, 0.339, 0.6021], ["Si", 0.3374, 0.6717, 0.6014], ["Si", 0.3399, 0.1719, 0.6026], ["Si", 0.5042, 0.5055, 0.6011], ["Si", 0.6691, 0.8376, 0.6014], ["Si", 0.5045, 0.0062, 0.6015], ["Si", 0.67, 0.3383, 0.601], ["Si", 0.8395, 0.6752, 0.6003], ["Si", 0.838, 0.1733, 0.6009], ["C", 0.1702, 0.6706, 0.5871], ["C", 0.3369, 0.0038, 0.5873], ["C", 0.1706, 0.1714, 0.5886], ["C", 0.3361, 0.5044, 0.5875], ["C", 0.5027, 0.8379, 0.5873], ["C", 0.5034, 0.338, 0.5871], ["C", 0.6714, 0.6721, 0.587], ["C", 0.8366, 0.0044, 0.5876], ["C", 0.6698, 0.1713, 0.5871], ["C", 0.8373, 0.5058, 0.5871], ["C", 0.0048, 0.8392, 0.5867], ["C", 0.0034, 0.3386, 0.5864], ["Si", 0.1674, 0.6672, 0.5457], ["Si", 0.334, 0.0008, 0.546], ["Si", 0.1674, 0.1675, 0.5466], ["Si", 0.3336, 0.5005, 0.5461], ["Si", 0.5004, 0.8342, 0.546], ["Si", 0.5002, 0.3338, 0.546], ["Si", 0.6674, 0.6676, 0.5458], ["Si", 0.8339, 0.0006, 0.5462], ["Si", 0.6669, 0.1672, 0.5459], ["Si", 0.8337, 0.5008, 0.5457], ["Si", 0.0008, 0.8346, 0.5457], ["Si", 0.0006, 0.3341, 0.5455], ["C", 0.1667, 0.5, 0.5318], ["C", 0.3333, 0.8333, 0.5318], ["C", 0.1667, 1.0, 0.5318], ["C", 0.3333, 0.3333, 0.5318], ["C", 0.5, 0.6667, 0.5318], ["C", 0.5, 0.1667, 0.5318], ["C", 0.6667, 0.5, 0.5318], ["C", 0.8333, 0.8333, 0.5318], ["C", 0.6667, 1.0, 0.5318], ["C", 0.8333, 0.3333, 0.5318], ["C", 0.0, 0.6667, 0.5318], ["C", 0.0, 0.1667, 0.5318], ["Si", 0.1667, 0.5, 0.4903], ["Si", 0.3333, 0.8333, 0.4903], ["Si", 0.1667, 1.0, 0.4903], ["Si", 0.3333, 0.3333, 0.4903], ["Si", 0.5, 0.6667, 0.4903], ["Si", 0.5, 0.1667, 0.4903], ["Si", 0.6667, 0.5, 0.4903], ["Si", 0.8333, 0.8333, 0.4903], ["Si", 0.6667, 1.0, 0.4903], ["Si", 0.8333, 0.3333, 0.4903], ["Si", 0.0, 0.6667, 0.4903], ["Si", 0.0, 0.1667, 0.4903], ["C", 0.1667, 0.6667, 0.4765], ["C", 0.3333, 0.0, 0.4765], ["C", 0.1667, 0.1667, 0.4765], ["C", 0.3333, 0.5, 0.4765], ["C", 0.5, 0.8333, 0.4765], ["C", 0.5, 0.3333, 0.4765], ["C", 0.6667, 0.6667, 0.4765], ["C", 0.8333, 0.0, 0.4765], ["C", 0.6667, 0.1667, 0.4765], ["C", 0.8333, 0.5, 0.4765], ["C", 0.0, 0.8333, 0.4765], ["C", 0.0, 0.3333, 0.4765], ["Si", 0.1667, 0.6667, 0.4351], ["Si", 0.3333, 0.0, 0.4351], ["Si", 0.1667, 0.1667, 0.4351], ["Si", 0.3333, 0.5, 0.4351], ["Si", 0.5, 0.8333, 0.4351], ["Si", 0.5, 0.3333, 0.4351], ["Si", 0.6667, 0.6667, 0.4351], ["Si", 0.8333, 0.0, 0.4351], ["Si", 0.6667, 0.1667, 0.4351], ["Si", 0.8333, 0.5, 0.4351], ["Si", 0.0, 0.8333, 0.4351], ["Si", 0.0, 0.3333, 0.4351], ["C", 1.0, 0.5, 0.4215], ["C", 0.1667, 0.8333, 0.4215], ["C", 0.0, 0.0, 0.4215], ["C", 0.1667, 0.3333, 0.4215], ["C", 0.3333, 0.6667, 0.4215], ["C", 0.3333, 0.1667, 0.4215], ["C", 0.5, 0.5, 0.4215], ["C", 0.6667, 0.8333, 0.4215], ["C", 0.5, 1.0, 0.4215], ["C", 0.6667, 0.3333, 0.4215], ["C", 0.8333, 0.6667, 0.4215], ["C", 0.8333, 0.1667, 0.4215], ["Si", 1.0, 0.5, 0.3799], ["Si", 0.1667, 0.8333, 0.3799], ["Si", 0.0, 0.0, 0.3799], ["Si", 0.1667, 0.3333, 0.3799], ["Si", 0.3333, 0.6667, 0.3799], ["Si", 0.3333, 0.1667, 0.3799], ["Si", 0.5, 0.5, 0.3799], ["Si", 0.6667, 0.8333, 0.3799], ["Si", 0.5, 1.0, 0.3799], ["Si", 0.6667, 0.3333, 0.3799], ["Si", 0.8333, 0.6667, 0.3799], ["Si", 0.8333, 0.1667, 0.3799], ["C", 0.1667, 0.6667, 0.3661], ["C", 0.3333, 0.0, 0.3661], ["C", 0.1667, 0.1667, 0.3661], ["C", 0.3333, 0.5, 0.3661], ["C", 0.5, 0.8333, 0.3661], ["C", 0.5, 0.3333, 0.3661], ["C", 0.6667, 0.6667, 0.3661], ["C", 0.8333, 0.0, 0.3661], ["C", 0.6667, 0.1667, 0.3661], ["C", 0.8333, 0.5, 0.3661], ["C", 0.0, 0.8333, 0.3661], ["C", 0.0, 0.3333, 0.3661], ["H", 0.1667, 0.6667, 0.3427], ["H", 0.3333, 0.0, 0.3427], ["H", 0.1667, 0.1667, 0.3427], ["H", 0.3333, 0.5, 0.3427], ["H", 0.5, 0.8333, 0.3427], ["H", 0.5, 0.3333, 0.3427], ["H", 0.6667, 0.6667, 0.3427], ["H", 0.8333, 0.0, 0.3427], ["H", 0.6667, 0.1667, 0.3427], ["H", 0.8333, 0.5, 0.3427], ["H", 0.0, 0.8333, 0.3427], ["H", 0.0, 0.3333, 0.3427], ["Si", 0.9965, 0.4986, 0.0012], ["Si", 0.1649, 0.8329, 0.0001], ["Si", 0.9955, 0.9955, 0.0009], ["Si", 0.1617, 0.3305, 0.001], ["Si", 0.3267, 0.6634, 0.0027], ["Si", 0.3317, 0.1681, 0.9997], ["Si", 0.4957, 0.5046, 0.9979], ["Si", 0.6629, 0.8335, 0.9999], ["Si", 0.498, 0.9986, 0.9989], ["Si", 0.6607, 0.3262, 0.9969], ["Si", 0.8286, 0.6661, 0.9973], ["Si", 0.8277, 0.1641, 0.0006], ["C", 0.1619, 0.6654, 0.0149], ["C", 0.3322, 0.0006, 0.0133], ["C", 0.1636, 0.1648, 0.0142], ["C", 0.3285, 0.497, 0.0144], ["C", 0.4956, 0.8316, 0.0141], ["C", 0.499, 0.3364, 0.012], ["C", 0.6645, 0.6669, 0.0131], ["C", 0.8299, 0.9987, 0.0139], ["C", 0.6625, 0.1642, 0.0139], ["C", 0.8275, 0.4976, 0.0119], ["C", 0.996, 0.8292, 0.0136], ["C", 0.9956, 0.3313, 0.0143], ["Si", 0.1657, 0.6666, 0.0557], ["Si", 0.3335, 0.0004, 0.0547], ["Si", 0.1665, 0.1663, 0.0552], ["Si", 0.333, 0.4992, 0.0554], ["Si", 0.4996, 0.8335, 0.0552], ["Si", 0.5004, 0.3344, 0.054], ["Si", 0.6665, 0.6664, 0.0544], ["Si", 0.8325, 0.9996, 0.0551], ["Si", 0.6656, 0.1664, 0.0549], ["Si", 0.8315, 0.4995, 0.0541], ["Si", 0.9989, 0.832, 0.0548], ["Si", 0.9991, 0.3329, 0.0554], ["C", 0.1667, 0.5, 0.0689], ["C", 0.3333, 0.8333, 0.0689], ["C", 0.1667, 1.0, 0.0689], ["C", 0.3333, 0.3333, 0.0689], ["C", 0.5, 0.6667, 0.0689], ["C", 0.5, 0.1667, 0.0689], ["C", 0.6667, 0.5, 0.0689], ["C", 0.8333, 0.8333, 0.0689], ["C", 0.6667, 1.0, 0.0689], ["C", 0.8333, 0.3333, 0.0689], ["C", 0.0, 0.6667, 0.0689], ["C", 0.0, 0.1667, 0.0689], ["Si", 0.1667, 0.5, 0.1104], ["Si", 0.3333, 0.8333, 0.1104], ["Si", 0.1667, 1.0, 0.1104], ["Si", 0.3333, 0.3333, 0.1104], ["Si", 0.5, 0.6667, 0.1104], ["Si", 0.5, 0.1667, 0.1104], ["Si", 0.6667, 0.5, 0.1104], ["Si", 0.8333, 0.8333, 0.1104], ["Si", 0.6667, 1.0, 0.1104], ["Si", 0.8333, 0.3333, 0.1104], ["Si", 0.0, 0.6667, 0.1104], ["Si", 0.0, 0.1667, 0.1104], ["C", 0.1667, 0.6667, 0.1242], ["C", 0.3333, 0.0, 0.1242], ["C", 0.1667, 0.1667, 0.1242], ["C", 0.3333, 0.5, 0.1242], ["C", 0.5, 0.8333, 0.1242], ["C", 0.5, 0.3333, 0.1242], ["C", 0.6667, 0.6667, 0.1242], ["C", 0.8333, 0.0, 0.1242], ["C", 0.6667, 0.1667, 0.1242], ["C", 0.8333, 0.5, 0.1242], ["C", 0.0, 0.8333, 0.1242], ["C", 0.0, 0.3333, 0.1242], ["Si", 0.1667, 0.6667, 0.1656], ["Si", 0.3333, 0.0, 0.1656], ["Si", 0.1667, 0.1667, 0.1656], ["Si", 0.3333, 0.5, 0.1656], ["Si", 0.5, 0.8333, 0.1656], ["Si", 0.5, 0.3333, 0.1656], ["Si", 0.6667, 0.6667, 0.1656], ["Si", 0.8333, 0.0, 0.1656], ["Si", 0.6667, 0.1667, 0.1656], ["Si", 0.8333, 0.5, 0.1656], ["Si", 0.0, 0.8333, 0.1656], ["Si", 0.0, 0.3333, 0.1656], ["C", 1.0, 0.5, 0.1793], ["C", 0.1667, 0.8333, 0.1793], ["C", 0.0, 0.0, 0.1793], ["C", 0.1667, 0.3333, 0.1793], ["C", 0.3333, 0.6667, 0.1793], ["C", 0.3333, 0.1667, 0.1793], ["C", 0.5, 0.5, 0.1793], ["C", 0.6667, 0.8333, 0.1793], ["C", 0.5, 1.0, 0.1793], ["C", 0.6667, 0.3333, 0.1793], ["C", 0.8333, 0.6667, 0.1793], ["C", 0.8333, 0.1667, 0.1793], ["Si", 1.0, 0.5, 0.2208], ["Si", 0.1667, 0.8333, 0.2208], ["Si", 0.0, 0.0, 0.2208], ["Si", 0.1667, 0.3333, 0.2208], ["Si", 0.3333, 0.6667, 0.2208], ["Si", 0.3333, 0.1667, 0.2208], ["Si", 0.5, 0.5, 0.2208], ["Si", 0.6667, 0.8333, 0.2208], ["Si", 0.5, 1.0, 0.2208], ["Si", 0.6667, 0.3333, 0.2208], ["Si", 0.8333, 0.6667, 0.2208], ["Si", 0.8333, 0.1667, 0.2208], ["C", 0.1667, 0.6667, 0.2346], ["C", 0.3333, 0.0, 0.2346], ["C", 0.1667, 0.1667, 0.2346], ["C", 0.3333, 0.5, 0.2346], ["C", 0.5, 0.8333, 0.2346], ["C", 0.5, 0.3333, 0.2346], ["C", 0.6667, 0.6667, 0.2346], ["C", 0.8333, 0.0, 0.2346], ["C", 0.6667, 0.1667, 0.2346], ["C", 0.8333, 0.5, 0.2346], ["C", 0.0, 0.8333, 0.2346], ["C", 0.0, 0.3333, 0.2346], ["H", 0.1667, 0.6667, 0.258], ["H", 0.3333, 0.0, 0.258], ["H", 0.1667, 0.1667, 0.258], ["H", 0.3333, 0.5, 0.258], ["H", 0.5, 0.8333, 0.258], ["H", 0.5, 0.3333, 0.258], ["H", 0.6667, 0.6667, 0.258], ["H", 0.8333, 0.0, 0.258], ["H", 0.6667, 0.1667, 0.258], ["H", 0.8333, 0.5, 0.258], ["H", 0.0, 0.8333, 0.258], ["H", 0.0, 0.3333, 0.258], ["Zr", 0.2737, 0.2994, 0.8274], ["O", 0.8098, 0.3807, 0.8524], ["O", 0.1726, 0.0536, 0.9059], ["O", 0.5087, 0.5119, 0.636], ["Sn", 0.4977, 0.7502, 0.7503], ["Sn", 0.997, 0.3209, 0.6632], ["O", 0.686, 0.5326, 0.7443], ["O", 0.6526, 0.3034, 0.9618], ["Zr", 0.7105, 0.5025, 0.8459], ["O", 0.1605, 0.3496, 0.6374], ["O", 0.0219, 0.6956, 0.912], ["O", 0.1829, 0.6649, 0.8607], ["O", 0.9555, 0.099, 0.7531], ["O", 0.441, 0.9884, 0.7761], ["Sn", 0.9595, 0.2758, 0.7785], ["O", 0.3224, 0.7548, 0.7365], ["O", 0.5604, 0.2649, 0.7748], ["O", 0.8064, 0.0072, 0.8552], ["O", 0.3591, 0.1699, 0.6375], ["Sn", 0.829, 0.6971, 0.9189], ["O", 0.1464, 0.3172, 0.9648], ["O", 0.1684, 0.8269, 0.9647], ["O", 0.0269, 0.2241, 0.6985], ["O", 0.6537, 0.6651, 0.8483], ["O", 0.1827, 0.7784, 0.8054], ["O", 0.0068, 0.6794, 0.6834], ["O", 0.2785, 0.2649, 0.7483], ["Sn", 0.8167, 0.508, 0.6618], ["O", 0.509, 0.1551, 0.7104], ["Sn", 0.1535, 0.1405, 0.9427], ["Sn", 0.976, 0.3222, 0.9378], ["O", 0.568, 0.0756, 0.8435], ["O", 0.7187, 0.0549, 0.6863], ["O", 0.6572, 0.8401, 0.9644], ["Zr", 0.9765, 0.5335, 0.8795], ["O", 0.096, 0.4955, 0.9124], ["O", 0.9984, 0.9947, 0.6376], ["Sn", 0.085, 0.8565, 0.8318], ["O", 0.7766, 0.1639, 0.8004], ["O", 0.3544, 0.7516, 0.915], ["O", 0.8593, 0.3773, 0.6876], ["O", 0.0107, 0.4992, 0.965], ["O", 0.8248, 0.6665, 0.9616], ["O", 0.3517, 0.377, 0.6896], ["Sn", 0.5977, 0.1302, 0.7461], ["Sn", 0.8445, 0.0333, 0.7147], ["O", 0.6086, 0.6742, 0.9102], ["O", 0.6493, 0.7345, 0.7794], ["Sn", 0.2245, 0.3829, 0.7195], ["O", 0.6491, 0.9629, 0.7418], ["O", 0.4652, 0.0889, 0.9027], ["O", 0.0987, 0.423, 0.7468], ["O", 0.6801, 0.3471, 0.6365], ["O", 0.1792, 0.9656, 0.7455], ["O", 0.7626, 0.55, 0.8055], ["Sn", 0.8241, 0.6791, 0.7717], ["O", 0.994, 0.9895, 0.9654], ["Zr", 0.2205, 0.8234, 0.7609], ["Zr", 0.3866, 0.0756, 0.6738], ["Sn", 0.5589, 0.8878, 0.6659], ["O", 0.9961, 0.2742, 0.8594], ["Zr", 0.0128, 0.1044, 0.8766], ["O", 0.4847, 0.5274, 0.9629], ["O", 0.2813, 0.1218, 0.803], ["O", 0.1431, 0.513, 0.691], ["O", 0.026, 0.186, 0.918], ["O", 0.6607, 0.8313, 0.6369], ["O", 0.7639, 0.5297, 0.8915], ["O", 0.4187, 0.5386, 0.7409], ["O", 0.1647, 0.8319, 0.6368], ["Sn", 0.1925, 0.6929, 0.665], ["Sn", 0.5257, 0.5539, 0.6776], ["O", 0.3104, 0.5057, 0.8345], ["Zr", 0.418, 0.8854, 0.8769], ["Sn", 0.345, 0.146, 0.8788], ["Sn", 0.165, 0.6778, 0.9385], ["O", 0.8544, 0.6843, 0.6367], ["O", 0.3878, 0.7019, 0.7923], ["Sn", 0.0001, 0.8678, 0.6692], ["O", 0.8238, 0.1695, 0.9646], ["O", 0.3671, 0.8689, 0.6817], ["Sn", 0.4902, 0.6992, 0.9407], ["O", 0.6951, 0.5432, 0.688], ["O", 0.5314, 0.7285, 0.6942], ["O", 0.3271, 0.1729, 0.9639], ["O", 0.9843, 0.8661, 0.791], ["O", 0.9408, 0.6777, 0.8517], ["O", 0.2565, 0.2731, 0.8716], ["O", 0.1055, 0.2273, 0.7982], ["Sn", 0.1235, 0.0795, 0.7705], ["O", 0.5101, 0.0121, 0.6376], ["O", 0.502, 0.9932, 0.9632], ["Sn", 0.4722, 0.1274, 0.8106], ["Sn", 0.9638, 0.4785, 0.7249], ["O", 0.8771, 0.8765, 0.7011], ["Sn", 0.4904, 0.4048, 0.7602], ["Sn", 0.203, 0.6046, 0.8198], ["O", 0.4823, 0.2827, 0.8443], ["Sn", 0.6774, 0.8289, 0.878], ["O", 0.0244, 0.4537, 0.8033], ["O", 0.8455, 0.1858, 0.6361], ["O", 0.006, 0.5085, 0.6373], ["O", 0.0887, 0.034, 0.8444], ["O", 0.339, 0.6833, 0.6376], ["O", 0.8179, 0.2816, 0.7454], ["Sn", 0.6276, 0.1395, 0.9333], ["O", 0.2902, 0.9622, 0.8548], ["O", 0.9934, 0.6455, 0.7505], ["O", 0.3149, 0.6574, 0.9665], ["O", 0.8735, 0.8779, 0.8961], ["Sn", 0.5169, 0.655, 0.8168], ["O", 0.6095, 0.9539, 0.9017], ["O", 0.8064, 0.2774, 0.9116], ["Sn", 0.7924, 0.1852, 0.8434], ["O", 0.1918, 0.9982, 0.6859], ["O", 0.4572, 0.4444, 0.8016], ["O", 0.4981, 0.7865, 0.8522]]}, "structure_after_r2scan": {"lattice_angstrom": [[9.228, 5.328, 0.0], [-9.228, 5.328, 0.0], [0.0, 0.0, 45.62]], "sites_fractional": [["Si", 0.0019, 0.5013, 0.5995], ["Si", 0.1682, 0.8355, 0.6003], ["Si", 0.0014, 0.0016, 0.6016], ["Si", 0.1676, 0.3362, 0.6014], ["Si", 0.3364, 0.669, 0.601], ["Si", 0.3383, 0.1691, 0.6021], ["Si", 0.5023, 0.5028, 0.6005], ["Si", 0.6677, 0.8351, 0.6012], ["Si", 0.502, 0.003, 0.6013], ["Si", 0.6687, 0.3359, 0.6009], ["Si", 0.8367, 0.6714, 0.6002], ["Si", 0.8352, 0.1689, 0.6007], ["C", 0.1689, 0.6683, 0.5874], ["C", 0.3349, 0.0012, 0.5873], ["C", 0.1695, 0.1692, 0.5884], ["C", 0.3348, 0.5023, 0.5874], ["C", 0.5014, 0.8357, 0.5874], ["C", 0.5022, 0.3356, 0.5872], ["C", 0.6697, 0.6697, 0.5871], ["C", 0.8348, 0.0016, 0.5875], ["C", 0.6677, 0.1684, 0.5873], ["C", 0.8358, 0.5033, 0.5872], ["C", 0.0026, 0.8362, 0.5869], ["C", 0.0012, 0.3354, 0.5866], ["Si", 0.1672, 0.6669, 0.5455], ["Si", 0.3336, 0.0002, 0.5458], ["Si", 0.1673, 0.1671, 0.5463], ["Si", 0.3334, 0.5002, 0.5458], ["Si", 0.5002, 0.8337, 0.5458], ["Si", 0.5, 0.3334, 0.5459], ["Si", 0.6674, 0.6673, 0.5457], ["Si", 0.8335, 0.0001, 0.5459], ["Si", 0.6665, 0.1666, 0.5458], ["Si", 0.8335, 0.5004, 0.5455], ["Si", 0.0004, 0.834, 0.5455], ["Si", 0.0001, 0.3334, 0.5454], ["C", 0.1667, 0.5, 0.5318], ["C", 0.3333, 0.8333, 0.5318], ["C", 0.1667, 1.0, 0.5318], ["C", 0.3333, 0.3333, 0.5318], ["C", 0.5, 0.6667, 0.5318], ["C", 0.5, 0.1667, 0.5318], ["C", 0.6667, 0.5, 0.5318], ["C", 0.8333, 0.8333, 0.5318], ["C", 0.6667, 1.0, 0.5318], ["C", 0.8333, 0.3333, 0.5318], ["C", 0.0, 0.6667, 0.5318], ["C", 0.0, 0.1667, 0.5318], ["Si", 0.1667, 0.5, 0.4903], ["Si", 0.3333, 0.8333, 0.4903], ["Si", 0.1667, 1.0, 0.4903], ["Si", 0.3333, 0.3333, 0.4903], ["Si", 0.5, 0.6667, 0.4903], ["Si", 0.5, 0.1667, 0.4903], ["Si", 0.6667, 0.5, 0.4903], ["Si", 0.8333, 0.8333, 0.4903], ["Si", 0.6667, 1.0, 0.4903], ["Si", 0.8333, 0.3333, 0.4903], ["Si", 0.0, 0.6667, 0.4903], ["Si", 0.0, 0.1667, 0.4903], ["C", 0.1667, 0.6667, 0.4765], ["C", 0.3333, 0.0, 0.4765], ["C", 0.1667, 0.1667, 0.4765], ["C", 0.3333, 0.5, 0.4765], ["C", 0.5, 0.8333, 0.4765], ["C", 0.5, 0.3333, 0.4765], ["C", 0.6667, 0.6667, 0.4765], ["C", 0.8333, 0.0, 0.4765], ["C", 0.6667, 0.1667, 0.4765], ["C", 0.8333, 0.5, 0.4765], ["C", 0.0, 0.8333, 0.4765], ["C", 0.0, 0.3333, 0.4765], ["Si", 0.1667, 0.6667, 0.4351], ["Si", 0.3333, 0.0, 0.4351], ["Si", 0.1667, 0.1667, 0.4351], ["Si", 0.3333, 0.5, 0.4351], ["Si", 0.5, 0.8333, 0.4351], ["Si", 0.5, 0.3333, 0.4351], ["Si", 0.6667, 0.6667, 0.4351], ["Si", 0.8333, 0.0, 0.4351], ["Si", 0.6667, 0.1667, 0.4351], ["Si", 0.8333, 0.5, 0.4351], ["Si", 0.0, 0.8333, 0.4351], ["Si", 0.0, 0.3333, 0.4351], ["C", 1.0, 0.5, 0.4215], ["C", 0.1667, 0.8333, 0.4215], ["C", 0.0, 0.0, 0.4215], ["C", 0.1667, 0.3333, 0.4215], ["C", 0.3333, 0.6667, 0.4215], ["C", 0.3333, 0.1667, 0.4215], ["C", 0.5, 0.5, 0.4215], ["C", 0.6667, 0.8333, 0.4215], ["C", 0.5, 1.0, 0.4215], ["C", 0.6667, 0.3333, 0.4215], ["C", 0.8333, 0.6667, 0.4215], ["C", 0.8333, 0.1667, 0.4215], ["Si", 1.0, 0.5, 0.3799], ["Si", 0.1667, 0.8333, 0.3799], ["Si", 0.0, 0.0, 0.3799], ["Si", 0.1667, 0.3333, 0.3799], ["Si", 0.3333, 0.6667, 0.3799], ["Si", 0.3333, 0.1667, 0.3799], ["Si", 0.5, 0.5, 0.3799], ["Si", 0.6667, 0.8333, 0.3799], ["Si", 0.5, 1.0, 0.3799], ["Si", 0.6667, 0.3333, 0.3799], ["Si", 0.8333, 0.6667, 0.3799], ["Si", 0.8333, 0.1667, 0.3799], ["C", 0.1667, 0.6667, 0.3661], ["C", 0.3333, 0.0, 0.3661], ["C", 0.1667, 0.1667, 0.3661], ["C", 0.3333, 0.5, 0.3661], ["C", 0.5, 0.8333, 0.3661], ["C", 0.5, 0.3333, 0.3661], ["C", 0.6667, 0.6667, 0.3661], ["C", 0.8333, 0.0, 0.3661], ["C", 0.6667, 0.1667, 0.3661], ["C", 0.8333, 0.5, 0.3661], ["C", 0.0, 0.8333, 0.3661], ["C", 0.0, 0.3333, 0.3661], ["H", 0.1667, 0.6667, 0.3427], ["H", 0.3333, 0.0, 0.3427], ["H", 0.1667, 0.1667, 0.3427], ["H", 0.3333, 0.5, 0.3427], ["H", 0.5, 0.8333, 0.3427], ["H", 0.5, 0.3333, 0.3427], ["H", 0.6667, 0.6667, 0.3427], ["H", 0.8333, 0.0, 0.3427], ["H", 0.6667, 0.1667, 0.3427], ["H", 0.8333, 0.5, 0.3427], ["H", 0.0, 0.8333, 0.3427], ["H", 0.0, 0.3333, 0.3427], ["Si", 0.9987, 0.4968, 0.0008], ["Si", 0.166, 0.83, 0.9993], ["Si", 0.996, 0.9935, 0.0008], ["Si", 0.1633, 0.328, 0.0012], ["Si", 0.3289, 0.6623, 0.0024], ["Si", 0.3333, 0.1661, 0.9999], ["Si", 0.4965, 0.5013, 0.9983], ["Si", 0.6636, 0.8317, 0.9994], ["Si", 0.4996, 0.9988, 0.9988], ["Si", 0.6632, 0.3298, 0.9982], ["Si", 0.8302, 0.6643, 0.9974], ["Si", 0.8283, 0.1632, 0.0008], ["C", 0.1636, 0.664, 0.0144], ["C", 0.3326, 0.9984, 0.0128], ["C", 0.1647, 0.1626, 0.0141], ["C", 0.3296, 0.4958, 0.0142], ["C", 0.497, 0.8313, 0.0136], ["C", 0.4994, 0.3347, 0.0124], ["C", 0.6655, 0.6654, 0.0127], ["C", 0.8303, 0.9974, 0.0135], ["C", 0.6636, 0.1648, 0.0137], ["C", 0.8307, 0.4978, 0.0121], ["C", 0.9975, 0.8278, 0.0131], ["C", 0.997, 0.3295, 0.014], ["Si", 0.1659, 0.6664, 0.0555], ["Si", 0.3333, 0.9997, 0.0547], ["Si", 0.1665, 0.1659, 0.0553], ["Si", 0.3329, 0.4989, 0.0554], ["Si", 0.4997, 0.8334, 0.0551], ["Si", 0.5003, 0.3341, 0.0545], ["Si", 0.6667, 0.6663, 0.0544], ["Si", 0.8324, 0.9992, 0.0551], ["Si", 0.6657, 0.1663, 0.055], ["Si", 0.8324, 0.4997, 0.0544], ["Si", 0.9993, 0.8317, 0.0547], ["Si", 0.9993, 0.3326, 0.0554], ["C", 0.1667, 0.5, 0.0689], ["C", 0.3333, 0.8333, 0.0689], ["C", 0.1667, 1.0, 0.0689], ["C", 0.3333, 0.3333, 0.0689], ["C", 0.5, 0.6667, 0.0689], ["C", 0.5, 0.1667, 0.0689], ["C", 0.6667, 0.5, 0.0689], ["C", 0.8333, 0.8333, 0.0689], ["C", 0.6667, 1.0, 0.0689], ["C", 0.8333, 0.3333, 0.0689], ["C", 0.0, 0.6667, 0.0689], ["C", 0.0, 0.1667, 0.0689], ["Si", 0.1667, 0.5, 0.1104], ["Si", 0.3333, 0.8333, 0.1104], ["Si", 0.1667, 1.0, 0.1104], ["Si", 0.3333, 0.3333, 0.1104], ["Si", 0.5, 0.6667, 0.1104], ["Si", 0.5, 0.1667, 0.1104], ["Si", 0.6667, 0.5, 0.1104], ["Si", 0.8333, 0.8333, 0.1104], ["Si", 0.6667, 1.0, 0.1104], ["Si", 0.8333, 0.3333, 0.1104], ["Si", 0.0, 0.6667, 0.1104], ["Si", 0.0, 0.1667, 0.1104], ["C", 0.1667, 0.6667, 0.1242], ["C", 0.3333, 0.0, 0.1242], ["C", 0.1667, 0.1667, 0.1242], ["C", 0.3333, 0.5, 0.1242], ["C", 0.5, 0.8333, 0.1242], ["C", 0.5, 0.3333, 0.1242], ["C", 0.6667, 0.6667, 0.1242], ["C", 0.8333, 0.0, 0.1242], ["C", 0.6667, 0.1667, 0.1242], ["C", 0.8333, 0.5, 0.1242], ["C", 0.0, 0.8333, 0.1242], ["C", 0.0, 0.3333, 0.1242], ["Si", 0.1667, 0.6667, 0.1656], ["Si", 0.3333, 0.0, 0.1656], ["Si", 0.1667, 0.1667, 0.1656], ["Si", 0.3333, 0.5, 0.1656], ["Si", 0.5, 0.8333, 0.1656], ["Si", 0.5, 0.3333, 0.1656], ["Si", 0.6667, 0.6667, 0.1656], ["Si", 0.8333, 0.0, 0.1656], ["Si", 0.6667, 0.1667, 0.1656], ["Si", 0.8333, 0.5, 0.1656], ["Si", 0.0, 0.8333, 0.1656], ["Si", 0.0, 0.3333, 0.1656], ["C", 1.0, 0.5, 0.1793], ["C", 0.1667, 0.8333, 0.1793], ["C", 0.0, 0.0, 0.1793], ["C", 0.1667, 0.3333, 0.1793], ["C", 0.3333, 0.6667, 0.1793], ["C", 0.3333, 0.1667, 0.1793], ["C", 0.5, 0.5, 0.1793], ["C", 0.6667, 0.8333, 0.1793], ["C", 0.5, 1.0, 0.1793], ["C", 0.6667, 0.3333, 0.1793], ["C", 0.8333, 0.6667, 0.1793], ["C", 0.8333, 0.1667, 0.1793], ["Si", 1.0, 0.5, 0.2208], ["Si", 0.1667, 0.8333, 0.2208], ["Si", 0.0, 0.0, 0.2208], ["Si", 0.1667, 0.3333, 0.2208], ["Si", 0.3333, 0.6667, 0.2208], ["Si", 0.3333, 0.1667, 0.2208], ["Si", 0.5, 0.5, 0.2208], ["Si", 0.6667, 0.8333, 0.2208], ["Si", 0.5, 1.0, 0.2208], ["Si", 0.6667, 0.3333, 0.2208], ["Si", 0.8333, 0.6667, 0.2208], ["Si", 0.8333, 0.1667, 0.2208], ["C", 0.1667, 0.6667, 0.2346], ["C", 0.3333, 0.0, 0.2346], ["C", 0.1667, 0.1667, 0.2346], ["C", 0.3333, 0.5, 0.2346], ["C", 0.5, 0.8333, 0.2346], ["C", 0.5, 0.3333, 0.2346], ["C", 0.6667, 0.6667, 0.2346], ["C", 0.8333, 0.0, 0.2346], ["C", 0.6667, 0.1667, 0.2346], ["C", 0.8333, 0.5, 0.2346], ["C", 0.0, 0.8333, 0.2346], ["C", 0.0, 0.3333, 0.2346], ["H", 0.1667, 0.6667, 0.258], ["H", 0.3333, 0.0, 0.258], ["H", 0.1667, 0.1667, 0.258], ["H", 0.3333, 0.5, 0.258], ["H", 0.5, 0.8333, 0.258], ["H", 0.5, 0.3333, 0.258], ["H", 0.6667, 0.6667, 0.258], ["H", 0.8333, 0.0, 0.258], ["H", 0.6667, 0.1667, 0.258], ["H", 0.8333, 0.5, 0.258], ["H", 0.0, 0.8333, 0.258], ["H", 0.0, 0.3333, 0.258], ["Zr", 0.2811, 0.259, 0.8255], ["O", 0.8079, 0.3422, 0.8523], ["O", 0.178, 0.0351, 0.9068], ["O", 0.5065, 0.51, 0.6355], ["Sn", 0.504, 0.7122, 0.7455], ["Sn", 0.9956, 0.3139, 0.6617], ["O", 0.7029, 0.4999, 0.7436], ["O", 0.6589, 0.3213, 0.9623], ["Zr", 0.7134, 0.4683, 0.8454], ["O", 0.1608, 0.3472, 0.6369], ["O", 0.017, 0.6656, 0.9118], ["O", 0.1603, 0.603, 0.8589], ["O", 0.9675, 0.0686, 0.7494], ["O", 0.4515, 0.9582, 0.7737], ["Sn", 0.9635, 0.2336, 0.7764], ["O", 0.3292, 0.7214, 0.7344], ["O", 0.5721, 0.2335, 0.7717], ["O", 0.8178, 0.9703, 0.8508], ["O", 0.3559, 0.1637, 0.6373], ["Sn", 0.8264, 0.6694, 0.9185], ["O", 0.1502, 0.3092, 0.9646], ["O", 0.1707, 0.8199, 0.9636], ["O", 0.0183, 0.2033, 0.6961], ["O", 0.6476, 0.6252, 0.8451], ["O", 0.1888, 0.7452, 0.8065], ["O", 0.0018, 0.6711, 0.6828], ["O", 0.285, 0.2241, 0.7458], ["Sn", 0.8129, 0.4998, 0.6626], ["O", 0.5045, 0.141, 0.7103], ["Sn", 0.1573, 0.1283, 0.9428], ["Sn", 0.989, 0.3119, 0.9388], ["O", 0.5709, 0.0424, 0.8403], ["O", 0.6975, 0.0331, 0.6886], ["O", 0.6568, 0.8353, 0.9636], ["Zr", 0.9705, 0.4931, 0.8813], ["O", 0.1104, 0.4823, 0.9132], ["O", 0.997, 0.9927, 0.6372], ["Sn", 0.0905, 0.8214, 0.8331], ["O", 0.7817, 0.1272, 0.7987], ["O", 0.365, 0.7415, 0.9141], ["O", 0.8556, 0.3641, 0.6874], ["O", 0.0154, 0.493, 0.9646], ["O", 0.8262, 0.6608, 0.9613], ["O", 0.3369, 0.3446, 0.6853], ["Sn", 0.6019, 0.0958, 0.7415], ["Sn", 0.8411, 0.0108, 0.7121], ["O", 0.6134, 0.6559, 0.9096], ["O", 0.6459, 0.6941, 0.7767], ["Sn", 0.2192, 0.333, 0.7184], ["O", 0.656, 0.9296, 0.7416], ["O", 0.4926, 0.0883, 0.9019], ["O", 0.1068, 0.3876, 0.7456], ["O", 0.6795, 0.3428, 0.6365], ["O", 0.1817, 0.9193, 0.7452], ["O", 0.7666, 0.5113, 0.8047], ["Sn", 0.8355, 0.6431, 0.7716], ["O", 0.994, 0.9857, 0.9652], ["Zr", 0.236, 0.7871, 0.7617], ["Zr", 0.379, 0.0642, 0.6726], ["Sn", 0.544, 0.8697, 0.665], ["O", 0.9941, 0.237, 0.8595], ["Zr", 0.0167, 0.0721, 0.8766], ["O", 0.4855, 0.5159, 0.9627], ["O", 0.2885, 0.0816, 0.8009], ["O", 0.1372, 0.499, 0.6904], ["O", 0.031, 0.1711, 0.9168], ["O", 0.6595, 0.8291, 0.637], ["O", 0.7559, 0.5, 0.891], ["O", 0.4285, 0.4996, 0.736], ["O", 0.1625, 0.8285, 0.6371], ["Sn", 0.1834, 0.6796, 0.6643], ["Sn", 0.5119, 0.5304, 0.6773], ["O", 0.3093, 0.463, 0.8316], ["Zr", 0.4403, 0.8659, 0.8755], ["Sn", 0.3491, 0.1164, 0.8792], ["Sn", 0.1716, 0.6684, 0.9384], ["O", 0.8501, 0.6768, 0.6371], ["O", 0.3762, 0.6557, 0.7888], ["Sn", 0.0009, 0.8582, 0.6663], ["O", 0.8227, 0.17, 0.9643], ["O", 0.3566, 0.8545, 0.6821], ["Sn", 0.4966, 0.6855, 0.9405], ["O", 0.6738, 0.5093, 0.6885], ["O", 0.5264, 0.7095, 0.6942], ["O", 0.3326, 0.1709, 0.9638], ["O", 0.986, 0.831, 0.7911], ["O", 0.9366, 0.6448, 0.8518], ["O", 0.2648, 0.244, 0.8698], ["O", 0.1101, 0.1847, 0.7963], ["Sn", 0.1281, 0.0386, 0.7687], ["O", 0.5012, 0.0024, 0.6379], ["O", 0.5093, 0.0022, 0.9627], ["Sn", 0.4858, 0.1016, 0.8073], ["Sn", 0.9717, 0.4468, 0.7243], ["O", 0.8673, 0.8539, 0.6976], ["Sn", 0.5009, 0.3709, 0.7569], ["Sn", 0.1962, 0.5589, 0.8189], ["O", 0.4833, 0.2465, 0.8417], ["Sn", 0.6818, 0.793, 0.8737], ["O", 0.0214, 0.4106, 0.8006], ["O", 0.8401, 0.1754, 0.6364], ["O", 0.0049, 0.5038, 0.6373], ["O", 0.1019, 0.0057, 0.8441], ["O", 0.3383, 0.6799, 0.6379], ["O", 0.8244, 0.2415, 0.7427], ["Sn", 0.6393, 0.1631, 0.9363], ["O", 0.2884, 0.9235, 0.8589], ["O", 0.0043, 0.6093, 0.7511], ["O", 0.3211, 0.6539, 0.9659], ["O", 0.8781, 0.8471, 0.8935], ["Sn", 0.5105, 0.6161, 0.8134], ["O", 0.6292, 0.9322, 0.8945], ["O", 0.8216, 0.2833, 0.9128], ["Sn", 0.7956, 0.1481, 0.8417], ["O", 0.1857, 0.9938, 0.6858], ["O", 0.4574, 0.4068, 0.7978], ["O", 0.4943, 0.749, 0.8485]]}, "definitions": "The barrier for holes is the channel's valence edge less the insulator's, and that for electrons is the insulator's conduction edge less the channel's. By our own rule, the glass's valence edge passes over one filled level for every 20 anions, which in oxides usually puts it 0.2 to 0.7 eV under the highest, and with nitrogen can put it further. Its conduction edge passes over up to as many empty levels that are spread over fewer than ten atoms.", "run_times": ["r²SCAN and HSE06 on the channel's crystal (8 atoms): 8 s on 16 vCPUs (Intel Xeon).", "melt, quench and vibrations of the glass with PET-MAD, 6 runs (105 atoms): 1,659 to 2,196 s each on 4 vCPUs (AMD EPYC).", "r²SCAN relaxation of the glass in the DFT code, 6 runs (105 atoms): 96 to 334 s each on 16 vCPUs (AMD EPYC, Intel Xeon).", "levels of the glass in the DFT code, once with HSE06 and twice with dielectric-dependent PBE0, 6 runs (105 atoms): 301 to 720 s each on 16 vCPUs (AMD EPYC, Intel Xeon).", "melt and quench of the insulator on the channel with PET-MAD, 10 runs (285 atoms): 817 to 1,565 s each on 16 vCPUs (AMD EPYC, Intel Xeon).", "r²SCAN relaxation of the stack in the DFT code, 10 runs (381 atoms): 225 to 1,182 s each on 16 vCPUs (Intel Xeon)."]}